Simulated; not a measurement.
{"material": "anatase TiO₂ with 1 Ba for Ti and 2 interstitial H in 8 formula units, in the lowest arrangement found, stress-free", "wanted": "its permittivity, soft modes and gap, as a capacitor's dielectric", "series": ["anatase TiO₂ with 1 Ba for Ti in 8 formula units, made neutral, in the lowest arrangement found, stress-free: what makes it neutral changes", "anatase TiO₂ with 1 M for Ti and 2 interstitial H in 8 formula units, in the lowest arrangement found, stress-free: M changes", "anatase TiO₂ with n times 1 Ba for Ti and 2 interstitial H, in the lowest arrangement found, stress-free: the share changes"], "method": "Plane-wave PAW DFT in VASP 6.6.1 (a patched build, r10 and r13), at 0 K and without spin, in a neutral periodic cell, Ti₇BaH₂O₁₆. It has a cutoff of 600 eV, mostly the GW potentials, a correction for Pulay stress, and 8 k-points, moved a quarter of a step off Γ. The learned potential PET-MAD relaxed all 78 distinct arrangements of the added and missing atoms. It then searched for distortions from 222 shaken starts, and PBEsol relaxed its lowest 6 minima and went on from the lowest. The arrangements had two searches, of which the second and longer favoured symmetric ones, and replaced the first only if PBEsol put it 3 meV per formula unit lower. Each functional relaxed the atoms and the lattice itself, and went on downhill wherever a vibration at Γ was unstable, alone or with a strain, whose stiffness was taken from the learned potential. So only distortions with this cell's period were tried. PBEsol had put another form of the anatase cell, with 1.1% less volume, within 1 meV per formula unit of its own, so r²SCAN+rVV10 and the LDA then relaxed it too. Since the functionals then had different forms of the anatase cell, r²SCAN+rVV10, PBEsol and the LDA each relaxed another functional's form too. That gave no minimum of this phase over 0.5 meV per formula unit below the one that each functional already had, which may be such a form itself. Each functional's values are for the lowest minimum of this phase that it reached, to within 0.5 meV per formula unit, and any force constants that it takes from PBEsol are for PBEsol's own relaxation of that form or of its start. Force constants are by central differences: along all 75 directions in PBEsol, and along the soft and polar ones (28 in r²SCAN+rVV10 and 17 in the LDA) in the others, with PBEsol's between the rest. Optical permittivities and Born charges are by perturbation theory, which VASP doesn't have for meta-GGAs. So each permittivity that is labelled r²SCAN+rVV10 has that functional's structure and forces, but PBEsol's optical part and Born charges on that structure. For fields of 1 MV/cm, the atoms are relaxed at fixed strain under the field's forces on their zero-field Born charges, with the symmetry that the field leaves. Gaps are on a finer mesh through Γ. A hybrid's is for the r²SCAN+rVV10 structure, as PBEsol's gap there plus the hybrid's change from it on a coarse mesh. The dielectric-dependent hybrid is PBE0 with its share of exact exchange set to 1 over PBEsol's mean optical permittivity there.", "definitions": "Permittivities are relative and at fixed strain, for one domain with classical ions at 0 K, and have no part from moving walls, hopping defects or carriers. a, b and c are the conventional axes of the ideal anatase structure, as this cell deforms them. Where it shears them, values along a, b and c are along the three perpendicular directions that lie nearest to them. A mean is a third of the trace. A numerical range is for every force constant being 0.1 eV/Å² stiffer or softer, and a permittivity is given as over a value where a direction that carries a dipole is too flat to resolve. The permittivity between two fields is the change in electric displacement over the change in field, each applied to the relaxed cell. An axis's soft mode is the lowest transverse vibration that gives at least a tenth of the ions' permittivity along it, or else the one that gives most. Where several give about a tenth, a slight change in the forces can change which that is. A negative frequency is an imaginary one. A polar distortion is one that allows a polarisation which the ions on their ideal sites wouldn't, and may be only a dopant's off-centring. Shifts are from the nearest ideal sites, less the anions' mean shift. Their polarisation has no part from the electrons, and includes that of the atoms that move around a dopant or vacancy, which isn't ferroelectricity. Space groups hold within 0.012 Å, and coordinations are Hoppe's effective ones. A cell's framework is the bonds of the cations on Ti's sites, up to 1.3 times each one's mean length. The cell counts as its phase while it keeps most of the ideal framework's bonds, gains few others, and keeps roughly its shape, so it may be tilted, distorted, or rebuilt around a dopant.", "known_errors": ["Against measurements, where the first method is judged by marks that were set beforehand. In these checks alone, a cell with any polar distortion counts as having a 1/ε of 0, since none of the measured crystals is ferroelectric.", "1/ε of rutile, anatase, SnO₂ and GeO₂ at room temperature, in r²SCAN+rVV10, PBEsol and the LDA: 7 values are off by a mean 27%, 31% and 21%, or with signs −23%, −31% and −19% (mark 20%). That misses.", "1/ε of rutile, titanates and BaZrO₃ under 50 K, in r²SCAN+rVV10, PBEsol and the LDA: 6 values are off by a mean 32%, 49% and 31%, or with signs −27%, −49% and −2.7% (mark 20%). That misses.", "1/ε between undoped oxides or their axes, in r²SCAN+rVV10, PBEsol and the LDA: 20 changes are off by 23%, 24% and 26% of their mean size (mark 50%); the sign is right in 20, 20 and 20 of 20 (mark 80%). That passes. Scored again afterwards, with each polar cell's own permittivity: 20 changes are off by 24%, 26% and 26% of their mean size; the sign is right in 20, 19 and 20 of 20.", "1/ε with doping or alloying, in rutile, perovskites and MgO, where Al in rutile has only a sign, in r²SCAN+rVV10, PBEsol and the LDA: 7 changes are off by 132%, 122% and 136% of their mean size (mark 50%); the sign is right in 8, 5 and 7 of 10 (mark 80%). That misses. Scored again afterwards, with each polar cell's own permittivity: 7 changes are off by 62%, 72% and 63% of their mean size; the sign is right in 8, 6 and 7 of 10.", "SrTiO₃'s permittivity between ±1 MV/cm at room temperature, from a fit that is probably extrapolated, and which of two directions in rutile a field lowers more, in r²SCAN+rVV10, PBEsol and the LDA: 1 value is off by 39%, 54% and 17%, or with signs 39%, 54% and 17% (mark 30%); the sign is right in 1, 1 and 1 of 1 (mark 100%). That misses.", "Undoped oxides' soft modes at room temperature, in r²SCAN+rVV10, PBEsol and the LDA: 11 values are off by a mean 17%, 27% and 15%, or with signs −14%, −27% and −9% (mark 15%). That misses.", "Undoped oxides' lattice constants at room temperature, in r²SCAN+rVV10, PBEsol and the LDA: 12 values are off by a mean 0.2%, 0.3% and 1.2%, or with signs −0.2%, −0.3% and −1.2% (mark 0.5%). That passes.", "Undoped oxides' optical permittivity, which for the first method is PBEsol's on its structure, in r²SCAN+rVV10, PBEsol and the LDA: 7 values are off by a mean 15%, 16% and 15%, or with signs 15%, 16% and 15% (mark 10%). That misses.", "Undoped oxides' gaps, mostly optical ones, in HSE06, the dielectric-dependent hybrid, r²SCAN+rVV10, PBEsol and the LDA: 18 values are off by a mean 8%, 6%, 29%, 42% and 40%, or with signs −2.6%, 3.0%, −29%, −42% and −40% (mark 10%); 11 changes are off by 38%, 20%, 38%, 48% and 43% of their mean size (mark 50%); the sign is right in 10, 11, 10, 9 and 10 of 11 (mark 80%). That passes.", "A ferroelectric cell's permittivity is that of one frozen domain. So a dopant or strain that makes it more polar can lower it here, and yet raise it at room temperature, by bringing the Curie point nearer. No such permittivity has a check against measurements.", "A finer k-mesh moved a soft mode's force constant by up to 0.1 eV/Å² in rutile, anatase and SrTiO₃, which is about 3% of a permittivity of 100, and 30% of one of 1,000. Equivalent axes can differ by as much. Four cases were repeated whole on finer meshes, which moved their gaps by under 1%.", "In the first 63 repeats in Quantum ESPRESSO, with other potentials, PBEsol's 1/ε differed by a median 3%. Soft crystals differed more: KTaO₃'s permittivity was about 330 here and 2,500 there, and BaO's 109 and 75.", "A doped cell is one arrangement, and not an average over them. So the arrangement, and the cell's shape, can decide the sign of a change, and of a trend with the share.", "The learned potential slightly favours polar forms. Of the first 135 cells that were searched again from another seed, two ended lower, by 1 and 4 meV per formula unit. "], "doubts": ["Some of these results are doubtful; see the notes after them."], "static_permittivity_along_a_b_c": {"r²SCAN+rVV10": [39.6, 47.3, 24.3], "PBEsol": [41.9, 50.4, 27.3], "LDA": [33.1, 33.1, 24.6]}, "mean_static_permittivity": {"r²SCAN+rVV10": 37.1, "PBEsol": 39.9, "LDA": 30.3}, "principal_static_permittivities": {"r²SCAN+rVV10": [24.2, 39.7, 47.3], "PBEsol": [27.3, 41.8, 50.5], "LDA": [24.6, 31.3, 34.9]}, "optical_permittivity_along_a_b_c": {"PBEsol on the r²SCAN+rVV10 structure": [5.86, 5.83, 5.55], "PBEsol": [5.85, 5.78, 5.45], "LDA": [5.94, 5.94, 5.52]}, "along each form's most polarisable axis (b in r²SCAN+rVV10; b in PBEsol; b in the LDA)": {"static_permittivity's_numerical_range": {"r²SCAN+rVV10": [46.0, 50.6], "PBEsol": [48.6, 51.5], "LDA": [32.6, 33.7]}, "permittivity_between_fields_of_±1_MV_per_cm": {"r²SCAN+rVV10": 46.8, "PBEsol": 50.0, "LDA": 33.0}, "polarisation_gained_in_each_field_uC_per_cm2": {"r²SCAN+rVV10": [4.05, 4.05], "PBEsol": [4.16, 4.52], "LDA": [2.85, 2.82]}, "energy_stored_in_each_field_J_per_cm3": {"r²SCAN+rVV10": [2.01, 2.01], "PBEsol": [2.05, 2.22], "LDA": [1.42, 1.41]}}, "soft_mode_along_a_b_c_per_cm": {"r²SCAN+rVV10": [242, 174, 278], "PBEsol": [229, 162, 258], "LDA": [264, 264, 256]}, "its_share_of_the_ions'_permittivity": {"r²SCAN+rVV10": [0.5, 0.21, 0.15], "PBEsol": [0.35, 0.11, 0.2], "LDA": [0.12, 0.12, 0.16]}, "the_cell's_lowest_and_highest_optical_vibration_per_cm": {"PBEsol": [25, 3477]}, "gap_eV": {"r²SCAN+rVV10": 2.2, "PBEsol": 1.81, "LDA": 2.09, "HSE06": 3.4, "dielectric-dependent hybrid": 3.41}, "dielectric-dependent_hybrid's_share_of_exact_exchange": 0.174, "space_group": {"r²SCAN+rVV10": "Cm, whose arrangement is itself polar", "PBEsol": "P1, whose arrangement is itself polar", "LDA": "P2, whose arrangement is itself polar"}, "a_b_c_A": {"r²SCAN+rVV10": [3.804, 3.797, 10.659], "PBEsol": [3.808, 3.799, 10.685], "LDA": [3.715, 3.715, 10.758]}, "angles_deg": {"r²SCAN+rVV10": [90.0, 94.7, 90.0], "PBEsol": [89.9, 91.6, 90.0], "LDA": [91.5, 91.5, 89.9]}, "volume_per_formula_unit_A3": {"r²SCAN+rVV10": 38.36, "PBEsol": 38.63, "LDA": 37.1}, "mean_polar_shift_of_Ti_along_a_b_c_A": {"r²SCAN+rVV10": [-0.034, 0.0, -0.038], "PBEsol": [-0.034, -0.001, -0.031], "LDA": [0.029, -0.029, 0.0]}, "polarisation_of_the_ions'_shifts_by_formal_charges_uC_per_cm2": {"r²SCAN+rVV10": 13.5, "PBEsol": 9.8, "LDA": 3.6}, "what_explains_them_in_r²SCAN+rVV10": {"by_element": {"Ti": {"mean_bond_A": 1.934, "shortest_bond_A": 1.795, "coordination": 5.6, "largest_shift_A": 0.36, "mean_PBEsol_born_charge_along_a_b_c_e": [6.1, 6.07, 5.61]}, "Ba": {"mean_bond_A": 2.608, "shortest_bond_A": 2.561, "coordination": 5.9, "largest_shift_A": 0.55, "mean_PBEsol_born_charge_along_a_b_c_e": [2.54, 2.61, 3.2]}, "O": {"largest_shift_A": 1.11, "mean_PBEsol_born_charge_along_a_b_c_e": [-2.89, -2.88, -2.7]}, "H": {"mean_bond_A": 0.967, "shortest_bond_A": 0.966, "coordination": 1.0, "largest_shift_A": 1.09, "mean_PBEsol_born_charge_along_a_b_c_e": [0.52, 0.47, 0.37]}}, "framework's_bonds": {"ideal": 48, "lost": 2, "new": 0}, "valence_edge": {"over_the_mean_potential_at_the_oxygen_cores_eV": 122.79, "elements'_shares": {"O": 0.96}}, "conduction_edge": {"over_the_mean_potential_at_the_oxygen_cores_eV": 124.98, "elements'_shares": {"Ti": 0.97}}}, "changes": {"from": "anatase TiO₂, stress-free", "1000 over the mean static permittivity": {"r²SCAN+rVV10": 6.0, "PBEsol": 5.8, "LDA": 10.6, "methods_agree_on_the_sign": "yes"}, "the permittivity between fields of ±1 MV/cm along the most polarisable axis": {"r²SCAN+rVV10": -10.5, "PBEsol": -12.6, "LDA": -20.1, "methods_agree_on_the_sign": "yes"}, "the gap, in eV": {"r²SCAN+rVV10": -0.35, "PBEsol": -0.33, "LDA": -0.02, "HSE06": -0.29, "dielectric-dependent hybrid": -0.09, "methods_agree_on_the_sign": "too close to tell"}}, "r²SCAN+rVV10_structure": {"cell_A": [[3.801, 3.797, -0.164], [3.8, -3.797, -0.164], [0.412, 0.0, -10.651]], "fractional_positions": {"Ti": "0.0230 0.5208 0.5245; 0.5300 0.0137 0.5245; 0.2148 0.2056 0.2506; 0.9766 0.9673 0.9789; 0.2520 0.7546 0.7499; 0.7638 0.2428 0.7499; 0.4967 0.4874 0.9660", "Ba": "0.6844 0.6751 0.2569", "O": "0.0469 0.4271 0.3471; 0.0276 0.4878 0.7108; 0.9829 0.9737 0.7862; 0.4363 0.0377 0.3471; 0.2391 0.2298 0.9375; 0.3646 0.3554 0.5160; 0.4970 0.0184 0.7108; 0.0230 0.0138 0.1552; 0.2525 0.8003 0.5633; 0.2410 0.7335 0.9343; 0.5218 0.5126 0.7774; 0.8095 0.2432 0.5633; 0.7324 0.7232 0.0105; 0.7697 0.7604 0.4949; 0.7427 0.2318 0.9343; 0.4044 0.3952 0.1387", "H": "0.2461 0.2369 0.8463; 0.4712 0.4620 0.5594"}}, "notes_on_the_results": {"doubts": ["The anatase cell ends in a different form in each functional, so their values are for different structures, in which some distances differ by about 2.0 Å or more, even at one volume.", "The functionals differ more than twofold on the polarisation of its ions' shifts, so their static permittivities are for different states.", "In PBEsol a vibration is so flat that the space group, and the directions of any tilts or polarisation, aren't settled."]}, "run_times": ["a search with the learned potential PET-MAD (26 atoms): 456 s on 16 vCPUs (AMD EPYC).", "a search with the learned potential PET-MAD (26 atoms): 269 s on 32 vCPUs (Intel Xeon).", "PBEsol relaxation in VASP, 10 runs (26 atoms): 196 to 932 s each on 16 vCPUs (AMD EPYC, Intel Xeon).", "PBEsol forces on displaced atoms in VASP, 11 runs (26 atoms): 731 to 3,645 s each on 16 vCPUs (AMD EPYC, Intel Xeon).", "r²SCAN+rVV10 relaxation in VASP, 7 runs (26 atoms): 555 to 1,434 s each on 16 vCPUs (AMD EPYC, Intel Xeon).", "PBEsol permittivity and Born charges by perturbation theory in VASP, 3 runs (26 atoms): 779 to 847 s each on 16 vCPUs (AMD EPYC).", "r²SCAN+rVV10 forces on displaced atoms in VASP, 6 runs (26 atoms): 907 to 1,514 s each on 16 vCPUs (AMD EPYC, Intel Xeon).", "LDA relaxation in VASP, 4 runs (26 atoms): 176 to 672 s each on 16 vCPUs (AMD EPYC, Intel Xeon).", "LDA forces on displaced atoms in VASP, 8 runs (26 atoms): 91 to 1,018 s each on 16 vCPUs (AMD EPYC, Intel Xeon).", "r²SCAN+rVV10 relaxation under constant forces in VASP (26 atoms): 1,373 s on 16 vCPUs (AMD EPYC).", "r²SCAN+rVV10 levels on a fine mesh in VASP (26 atoms): 521 s on 16 vCPUs (AMD EPYC).", "PBEsol relaxation under constant forces in VASP, 2 runs (26 atoms): 365 to 455 s each on 16 vCPUs (AMD EPYC).", "PBEsol levels on a fine mesh in VASP, 2 runs (26 atoms): 296 to 470 s each on 16 vCPUs (AMD EPYC).", "LDA permittivity and Born charges by perturbation theory in VASP (26 atoms): 881 s on 16 vCPUs (Intel Xeon).", "LDA relaxation under constant forces in VASP, 2 runs (26 atoms): 187 to 275 s each on 16 vCPUs (AMD EPYC, Intel Xeon).", "LDA levels on a fine mesh in VASP (26 atoms): 345 s on 16 vCPUs (AMD EPYC).", "HSE06 single point in VASP (26 atoms): 831 s on 32 vCPUs (AMD EPYC).", "dielectric-dependent hybrid single point in VASP (26 atoms): 659 s on 32 vCPUs (AMD EPYC)."]}